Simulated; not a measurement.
{"formula": "BaIr4As12", "space_group": "Im-3", "property": "Mössbauer parameters", "of": {"nucleus": "193Ir"}, "method": {"name": "r²SCAN", "program": "dft", "known_error": "These runs use's own PAW data, which differ from the ground state's."}, "notes": ["Spin–orbit coupling is left out, which can move the gradients at and beside Ir. In our tests it moved some heavy elements' by next to nothing, and Bi's in Bi₂Se₃ by over half."], "values": {"sites": {"Ir": {"isomer_shift_mm_per_s": -0.35, "quadrupole_splitting_mm_per_s": -0.17, "Vzz_1e21_V_per_m2": -1.08, "asymmetry": 0, "Vzz_axis": "along ⟨111⟩"}}}, "structure": {"cell": {"a": 8.644}, "sites": [["Ba", "2a", 0, 0, 0], ["Ir", "8c", 0.25, 0.25, 0.25], ["As", "24g", 0, 0.1488, 0.3517]], "relaxed_in": "r²SCAN", "starting_structure": "a guess, made by putting other elements into another crystal's structure, and relaxing or resizing it with learned potentials"}, "ground_state": {"method": "r²SCAN", "program": "dft", "energy_above_hull_meV_per_atom": 71, "magnetic_order": "none"}, "notes_on_the_results": {"notes": ["The parameters are for atoms at rest. Velocities are for the γ ray of 73 keV. The splitting has the sign of eQVzz, for the ground level's tabulated quadrupole moment Q of +751 mb (Stone, IAEA, INDC(NDS)-0833, 2021).", "By Löwdin's projections in the DFT code, Ir's d orbitals hold 8.01 electrons, and dxy + dx²−y² − (dxz + dyz)/2 − dz² is −0.09, with z along the axis of Vzz. These counts move charge from anions to cations, so they compare only between sites with like neighbours, and to about 0.03 electron. A positive imbalance makes Vzz more positive, but uneven p orbitals, which aren't counted, often outweigh it.", "The isomer shift is against Ir metal, from the density at the nucleus by a straight line that is fitted to the measured shifts of 7 sites. So few sites make the known error itself unsure, and five of them are complex ions, which we calculated in salts of our own choice.", "The remaining notes are on the crystal's structure and ground state.", "The ground state's Fermi level lies about 0.4 eV above a gap of about 0.3 eV, with 2 electrons between them for every 17 atoms."]}, "run_times": {"this_property": ["r²SCAN single point with electric field gradients (17 atoms, 9×9×9 k-mesh): 1.7 min on 4 vCPUs (Intel Xeon).", "r²SCAN single point with electric field gradients on a coarser k-mesh as a check (17 atoms, 256 k-points): 40 s on 4 vCPUs (Intel Xeon).", "r²SCAN single point (17 atoms, 256 k-points): 33 s on 4 vCPUs (Intel Xeon).", "Together these used 12 vCPU-minutes."]}}